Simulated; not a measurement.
{"material": "GaGeTe on GeSe", "family": "stacked monolayers of unlike semiconductors", "design": {"first": "GeSe", "second": "GaGeTe"}, "what": "The band offsets of one monolayer on another. The barrier for an electron is the second sheet's conduction edge less the first's, and for a hole the first's valence edge less the second's. Where a sheet's two faces are of different elements, the one named last faces the other sheet. A polar sheet's free structure may be given either way up. No sheet's stability was tested. Structures are Cartesian, in Å.", "method": "The programs are VASP 6.6.1 (our patched build r9) and our DFT code, both without spin polarisation. Each free sheet is relaxed in r²SCAN+rVV10 in VASP, within its structure type, after a rough relaxation in PBEsol. Its band edges against the vacuum are from HSE06 in VASP, plus a shift by spin–orbit coupling. Its r²SCAN edges, which are given for comparison, are also VASP's, without the coupling. For GeSe, the spin–orbit shift is from r²SCAN in VASP. For GaGeTe, the spin–orbit shift is from r²SCAN in VASP. A slightly strained common cell gives the spacing, the binding and the dipole that joining makes, which is added to the offsets. The stack is relaxed in r²SCAN+rVV10 in VASP, with no dipole correction. Its binding and dipole are from single points in r²SCAN+rVV10 in our DFT code, with a dipole correction and without spin–orbit coupling. The common cell stands for a twisted or incommensurate stack, on which the spacing and binding depend. The sheets' mixing of states and screening of each other are left out, as are excitons, and an alloy is one ordered cell. The check against measurements used only VASP, with spin–orbit shifts from r²SCAN, so the steps in our DFT code are untested against measurement.", "check_against_measurements": {"summary": "No barrier for electrons was scored against a measurement in this family. Five between dichalcogenides of Mo, W or Pt were missed by 0.07 eV on average (Baranowski 2017, Li 2021, Catanzaro 2023, Zhao 2024, Zhang 2025). The one that was found for another sheet, from MoS₂ into BN, is converted from two measurements for holes that disagree (Xing 2020, Huberich 2026), and the calculation is 1.3 eV under their mean. The barrier for holes failed its check, mostly through doubtful measurements that it missed by up to 2.8 eV, as from WSe₂ into SnS₂ (Zribi 2019). It was 0.4 to 0.5 eV too small into BN from three dichalcogenides (Ulstrup 2019, Sushko 2020, Magorrian 2022), and 0.4 too large from MoSe₂ into PbI₂ (Xiao 2020). From WS₂ into GaS it is 0.97 eV, against 0.58 for stoichiometric GaS and 0.92 for a sulphur-poor film (Lu 2021). The least change below is a guess from those misses. No binding energy was checked.", "properties": {"barrier for electrons": {"bar": "unchecked", "least_change_taken_as_resolved": "0.6 eV"}}, "failed": {"barrier for holes": "an error in a change of 1.12 eV, against a bar of 0.35 and 1.07 for predicting no change, mostly through three doubtful measurements among nine"}}, "caution": "Some of these results are doubtful; see the notes after them.", "first": {"name": "GeSe", "formula": "GeSe", "structure_type": "puckered, like black phosphorus", "edges_against_the_facing_vacuum_eV": {"r2SCAN": {"valence": -4.908, "conduction": -3.314}, "HSE06": {"valence": -5.065, "conduction": -3.193}, "HSE06_with_spin_orbit_shift": {"valence": -5.048, "conduction": -3.229}}, "edges_in_this_cell's_zone": ["0.55 Å⁻¹ from Γ", "0.65 Å⁻¹ from Γ"], "gap_eV": 1.819, "least_direct_gap_eV": 2.076, "vacuum_rise_from_far_to_facing_side_eV": -0.0, "before_relaxing": {"symbols": ["Ge", "Se", "Ge", "Se"], "cell": [[3.96, 0.0, 0.0], [0.0, 4.368, 0.0], [0.0, 0.0, 16.544]], "positions": [[0.0, 0.17472, 9.544], [1.98, 2.00928, 9.544], [1.98, 2.35872, 7.0], [0.0, -0.17472, 7.0]]}, "relaxed": {"symbols": ["Ge", "Se", "Ge", "Se"], "cell": [[3.786147, 0.0, 0.0], [0.0, 4.580577, 0.0], [0.0, 0.0, 16.58345]], "positions": [[0.0, 0.279277, 9.58345], [1.893074, 2.011011, 9.462981], [1.893074, 2.569566, 7.0], [0.0, 4.3013, 7.120468]]}}, "second": {"name": "GaGeTe", "formula": "GaGeTe", "structure_type": "a honeycomb of Ge between two of GaTe", "edges_against_the_facing_vacuum_eV": {"r2SCAN": {"valence": -5.167, "conduction": -3.912}, "HSE06": {"valence": -5.391, "conduction": -3.722}, "HSE06_with_spin_orbit_shift": {"valence": -5.299, "conduction": -3.714}}, "edges_in_this_cell's_zone": ["0.07 Å⁻¹ from Γ", "Γ"], "gap_eV": 1.585, "least_direct_gap_eV": 1.588, "vacuum_rise_from_far_to_facing_side_eV": 0.0, "before_relaxing": {"symbols": ["Ga", "Ge", "Te", "Ge", "Ga", "Te"], "cell": [[4.131088, 0.0, 0.0], [-2.065544, 3.577627, 0.0], [0.0, 0.0, 22.272338]], "positions": [[0.0, 0.0, 14.005395], [0.0, 0.0, 11.530852], [0.0, 2.385085, 15.272338], [2.065544, 1.192542, 10.741486], [2.065544, 1.192542, 8.266943], [0.0, 2.385085, 7.0]]}, "relaxed": {"symbols": ["Ga", "Ge", "Te", "Ge", "Ga", "Te"], "cell": [[4.049257, 0.0, 0.0], [-2.024629, 3.50676, 0.0], [0.0, 0.0, 22.171237]], "positions": [[0.0, 0.0, 13.910005], [0.0, 0.0, 11.484491], [0.0, 2.33784, 15.171237], [2.024629, 1.16892, 10.686745], [2.024629, 1.16892, 8.261232], [0.0, 2.33784, 7.0]]}}, "alignment": "type II, with electrons in GaGeTe and holes in GeSe, 1.21 eV apart", "barriers_from_first_into_second_eV": {"electron": -0.612, "hole": 0.377}, "stack": {"principal_strains": [[0.0114, -0.0194], [0.0206, -0.011]], "spacing_A": 3.516, "rigid_binding_meV_per_A2": 16.98, "rise_of_second_sheet_by_the_dipole_eV": -0.127, "before_relaxing": {"symbols": ["Ge", "Se", "Ge", "Se", "Ge", "Se", "Ge", "Se", "Ge", "Se", "Ge", "Se", "Ge", "Se", "Ge", "Se", "Ge", "Se", "Ge", "Se", "Ge", "Se", "Ge", "Se", "Ge", "Se", "Ge", "Se", "Ge", "Se", "Ge", "Se", "Ge", "Se", "Ge", "Se", "Ge", "Se", "Ge", "Se", "Ga", "Ge", "Te", "Ge", "Ga", "Te", "Ga", "Ge", "Te", "Ge", "Ga", "Te", "Ga", "Ge", "Te", "Ge", "Ga", "Te", "Ga", "Ge", "Te", "Ge", "Ga", "Te", "Ga", "Ge", "Te", "Ge", "Ga", "Te", "Ga", "Ge", "Te", "Ge", "Ga", "Te", "Ga", "Ge", "Te", "Ge", "Ga", "Te", "Ga", "Ge", "Te", "Ge", "Ga", "Te", "Ga", "Ge", "Te", "Ge", "Ga", "Te", "Ga", "Ge", "Te", "Ge", "Ga", "Te", "Ga", "Ge", "Te", "Ge", "Ga", "Te", "Ga", "Ge", "Te", "Ge", "Ga", "Te"], "cell": [[12.017378, 0.0, 0.0], [-0.086653, 14.312298, 0.0], [0.0, 0.0, 28.606687]], "positions": [[9.377819, 2.687936, 9.58345], [6.81098, 3.036984, 9.462981], [6.373474, 2.687936, 7.0], [6.227441, 0.174524, 7.120468], [5.703284, 14.137774, 9.58345], [3.223097, 0.174524, 9.462981], [2.698938, 14.137774, 7.0], [2.552906, 11.624362, 7.120468], [10.544896, 8.412855, 9.58345], [7.978057, 8.761903, 9.462981], [7.540551, 8.412855, 7.0], [7.394518, 5.899443, 7.120468], [6.957013, 5.550395, 9.58345], [4.390174, 5.899443, 9.462981], [3.952668, 5.550395, 7.0], [3.806635, 3.036983, 7.120468], [3.36913, 2.687936, 9.58345], [0.802291, 3.036984, 9.462981], [0.364785, 2.687936, 7.0], [0.218753, 0.174524, 7.120468], [11.711972, 14.137774, 9.58345], [9.231786, 0.174524, 9.462981], [8.707627, 14.137774, 7.0], [8.561595, 11.624362, 7.120468], [8.12409, 11.275315, 9.58345], [5.557251, 11.624363, 9.462981], [5.119745, 11.275315, 7.0], [4.973712, 8.761902, 7.120468], [4.536207, 8.412855, 9.58345], [1.969368, 8.761903, 9.462981], [1.531862, 8.412855, 7.0], [1.385829, 5.899443, 7.120468], [0.948324, 5.550395, 9.58345], [10.398863, 5.899443, 9.462981], [9.961357, 5.550395, 7.0], [9.815324, 3.036983, 7.120468], [2.115401, 11.275315, 9.58345], [11.565939, 11.624363, 9.462981], [11.128433, 11.275315, 7.0], [10.982401, 8.761902, 7.120468], [10.302818, 3.748074, 14.696682], [10.302818, 3.748074, 17.122196], [8.307143, 2.555383, 13.43545], [8.292701, 4.940767, 17.919942], [8.292701, 4.940767, 20.345455], [8.307143, 2.555383, 21.606687], [8.321585, 0.17, 14.696682], [8.321585, 0.17, 17.122196], [6.239257, 13.289607, 13.43545], [6.311467, 1.362692, 17.919942], [6.311467, 1.362692, 20.345455], [6.239257, 13.289607, 21.606687], [10.259492, 10.904223, 14.696682], [10.259492, 10.904223, 17.122196], [8.263817, 9.711532, 13.43545], [8.249374, 12.096915, 17.919942], [8.249374, 12.096915, 20.345455], [8.263817, 9.711532, 21.606687], [8.278259, 7.326149, 14.696682], [8.278259, 7.326149, 17.122196], [6.282583, 6.133458, 13.43545], [6.268141, 8.518841, 17.919942], [6.268141, 8.518841, 20.345455], [6.282583, 6.133458, 21.606687], [6.297026, 3.748074, 14.696682], [6.297026, 3.748074, 17.122196], [4.30135, 2.555383, 13.43545], [4.286908, 4.940767, 17.919942], [4.286908, 4.940767, 20.345455], [4.30135, 2.555383, 21.606687], [4.315793, 0.17, 14.696682], [4.315793, 0.17, 17.122196], [2.233465, 13.289607, 13.43545], [2.305675, 1.362692, 17.919942], [2.305675, 1.362692, 20.345455], [2.233465, 13.289607, 21.606687], [6.253699, 10.904223, 14.696682], [6.253699, 10.904223, 17.122196], [4.258024, 9.711532, 13.43545], [4.243582, 12.096915, 17.919942], [4.243582, 12.096915, 20.345455], [4.258024, 9.711532, 21.606687], [4.272466, 7.326149, 14.696682], [4.272466, 7.326149, 17.122196], [2.276791, 6.133458, 13.43545], [2.262349, 8.518841, 17.919942], [2.262349, 8.518841, 20.345455], [2.276791, 6.133458, 21.606687], [2.291233, 3.748074, 14.696682], [2.291233, 3.748074, 17.122196], [0.295558, 2.555383, 13.43545], [0.281115, 4.940767, 17.919942], [0.281115, 4.940767, 20.345455], [0.295558, 2.555383, 21.606687], [0.31, 0.17, 14.696682], [0.31, 0.17, 17.122196], [10.24505, 13.289607, 13.43545], [10.31726, 1.362692, 17.919942], [10.31726, 1.362692, 20.345455], [10.24505, 13.289607, 21.606687], [2.247907, 10.904223, 14.696682], [2.247907, 10.904223, 17.122196], [0.252231, 9.711532, 13.43545], [0.237789, 12.096915, 17.919942], [0.237789, 12.096915, 20.345455], [0.252231, 9.711532, 21.606687], [0.266674, 7.326149, 14.696682], [0.266674, 7.326149, 17.122196], [10.288376, 6.133458, 13.43545], [10.273934, 8.518841, 17.919942], [10.273934, 8.518841, 20.345455], [10.288376, 6.133458, 21.606687]]}, "relaxed": {"symbols": ["Ge", "Se", "Ge", "Se", "Ge", "Se", "Ge", "Se", "Ge", "Se", "Ge", "Se", "Ge", "Se", "Ge", "Se", "Ge", "Se", "Ge", "Se", "Ge", "Se", "Ge", "Se", "Ge", "Se", "Ge", "Se", "Ge", "Se", "Ge", "Se", "Ge", "Se", "Ge", "Se", "Ge", "Se", "Ge", "Se", "Ga", "Ge", "Te", "Ge", "Ga", "Te", "Ga", "Ge", "Te", "Ge", "Ga", "Te", "Ga", "Ge", "Te", "Ge", "Ga", "Te", "Ga", "Ge", "Te", "Ge", "Ga", "Te", "Ga", "Ge", "Te", "Ge", "Ga", "Te", "Ga", "Ge", "Te", "Ge", "Ga", "Te", "Ga", "Ge", "Te", "Ge", "Ga", "Te", "Ga", "Ge", "Te", "Ge", "Ga", "Te", "Ga", "Ge", "Te", "Ge", "Ga", "Te", "Ga", "Ge", "Te", "Ge", "Ga", "Te", "Ga", "Ge", "Te", "Ge", "Ga", "Te", "Ga", "Ge", "Te", "Ge", "Ga", "Te"], "cell": [[12.017378, 0.0, 0.0], [-0.086653, 14.312298, 0.0], [0.0, 0.0, 28.322293]], "positions": [[9.368224, 2.710254, 9.649196], [6.812008, 3.016097, 9.52045], [6.369238, 2.706685, 7.038615], [6.241142, 0.157901, 7.159463], [5.697616, 14.165038, 9.641065], [3.23485, 0.165516, 9.515215], [2.686639, 14.158441, 7.04313], [2.568362, 11.614724, 7.19226], [10.521831, 8.417511, 9.657037], [7.978814, 8.732601, 9.494184], [7.530799, 8.427609, 7.022004], [7.403582, 5.883124, 7.147064], [6.956105, 5.567033, 9.631958], [4.39992, 5.869699, 9.523774], [3.950964, 5.569118, 7.041257], [3.828241, 3.022283, 7.134413], [3.358434, 2.720901, 9.605115], [0.806262, 3.022531, 9.470298], [0.348074, 2.707496, 7.012243], [0.233939, 0.164068, 7.194809], [11.694492, 14.158152, 9.668693], [9.23206, 0.161283, 9.518121], [8.695579, 14.159746, 7.039704], [8.574142, 11.612266, 7.192522], [8.110259, 11.28584, 9.663512], [5.564828, 11.605305, 9.530151], [5.110794, 11.293708, 7.050061], [4.988425, 8.750002, 7.162615], [4.537417, 8.421757, 9.639731], [1.98804, 8.736514, 9.526744], [1.527156, 8.429136, 7.048602], [1.408941, 5.887675, 7.164717], [0.922905, 5.566663, 9.627693], [10.396114, 5.874708, 9.457199], [9.943988, 5.567462, 7.0], [9.827423, 3.022977, 7.165621], [2.105076, 11.289565, 9.664172], [11.575673, 11.607563, 9.524108], [11.116439, 11.295579, 7.047928], [11.00326, 8.75206, 7.196231], [10.305007, 3.750063, 14.425539], [10.3011, 3.738846, 16.849987], [8.306215, 2.534517, 13.165487], [8.296541, 4.952122, 17.637496], [8.289767, 4.935769, 20.06584], [8.311296, 2.573093, 21.319268], [8.326137, 0.167135, 14.415911], [8.321072, 0.162643, 16.844739], [6.236833, 13.265784, 13.161409], [6.311745, 1.372354, 17.634078], [6.313582, 1.357749, 20.064228], [6.243312, 13.307914, 21.318876], [10.271655, 10.909587, 14.419609], [10.260781, 10.895449, 16.846433], [8.26614, 9.700063, 13.169576], [8.253365, 12.105596, 17.635183], [8.247247, 12.091222, 20.064866], [8.26868, 9.729313, 21.319793], [8.275119, 7.333794, 14.421802], [8.274532, 7.321958, 16.84849], [6.272111, 6.12117, 13.167001], [6.267554, 8.53014, 17.639728], [6.26958, 8.514807, 20.06694], [6.286011, 6.15172, 21.319951], [6.299044, 3.751363, 14.418337], [6.294277, 3.74316, 16.847002], [4.300989, 2.529188, 13.161334], [4.28786, 4.952095, 17.639217], [4.28694, 4.931899, 20.067829], [4.306106, 2.570806, 21.319492], [4.308618, 0.166976, 14.416561], [4.314297, 0.157801, 16.844664], [2.222865, 13.266261, 13.150946], [2.309174, 1.372302, 17.635181], [2.304325, 1.356374, 20.064462], [2.238314, 13.307126, 21.320316], [6.251968, 10.905456, 14.419207], [6.249064, 10.896893, 16.847126], [4.246372, 9.699646, 13.156857], [4.244118, 12.105817, 17.641119], [4.243245, 12.087423, 20.068597], [4.262392, 9.727614, 21.322293], [4.264759, 7.336877, 14.422055], [4.270599, 7.319749, 16.848632], [2.277441, 6.116092, 13.15143], [2.26617, 8.530753, 17.640424], [2.260866, 8.513765, 20.067143], [2.281511, 6.1501, 21.319914], [2.28683, 3.751312, 14.412684], [2.29085, 3.741854, 16.842082], [0.28396, 2.527707, 13.167358], [0.282639, 4.952392, 17.634901], [0.283643, 4.93584, 20.063955], [0.299219, 2.57272, 21.317673], [0.311809, 0.165326, 14.42227], [0.306548, 0.161151, 16.84801], [10.244948, 13.266903, 13.153245], [10.319249, 1.371949, 17.640629], [10.315936, 1.352492, 20.067946], [10.248584, 13.304771, 21.320794], [2.238195, 10.909412, 14.418691], [2.245201, 10.898057, 16.846235], [0.248556, 9.693667, 13.144041], [0.238714, 12.106974, 17.64097], [0.239713, 12.091419, 20.066901], [0.255389, 9.728331, 21.320492], [0.27673, 7.336437, 14.41673], [0.266861, 7.322516, 16.844651], [10.285388, 6.118467, 13.180415], [10.276362, 8.528899, 17.638783], [10.273475, 8.509709, 20.067298], [10.292732, 6.148571, 21.319176]]}}, "notes_on_the_results": {"warnings": ["One barrier is too near zero for this method to settle the type of alignment."]}, "run_times": ["single point in r²SCAN+rVV10, in our DFT code, 3 runs (40 to 112 atoms): 28 to 85 s each on 16 vCPUs (AMD EPYC, Intel Xeon)."]}